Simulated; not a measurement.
{"formula": "Sc4SnC2Te", "space_group": "P-6m2", "property": "orbital make-up of the electronic states", "method": {"name": "r²SCAN, with Löwdin's projections of the states", "program": "our DFT code", "known_error": "In our tests on 61 crystals, our DFT code and VASP agreed within 0.05 eV on a centre and 1 point on a share nine times in ten, but another choice of orbitals often changes a share by 10 to 60% of itself, and typically moves a centre by 0.1 eV, or by 0.3 for an early metal's d and 0.7 for a metal's p."}, "notes": ["Our DFT code projects the states on free atoms' orbitals, made orthogonal by Löwdin's method, and our own script averages over energy, so counts and shares are approximate.", "A shell's centre is the mean energy of the middle 80% of its filled states, over all its element's atoms, and its marks are the means around their 10% and 90% points. Its count includes its share of the bonds, so a formally empty shell has one too.", "Energies are from the Fermi level, and states are counted down to −17 eV. A shell may have gaps between its marks, so its centre is a mean and needn't be a level. Weight in a distant band can pull a mark far out, and the centre too.", "Densities of states are of both spins, and are converged to about 5%, except beside narrow peaks and in dips. Those at the Fermi level are averaged over about 0.1 eV, so beside a steep edge they take in its tail.", "The rest of the states lies in shells that aren't named, such as most elements' outer s, or in no orbital, as between the atoms. Most metals' empty p shells aren't projected on, so their neighbours' counts and shares take in part of that weight.", "The d shell of Sc is wide enough to take in part of the neighbours' states, so its weight in the filled states and at the Fermi level can be too high.", "These states are calculated without spin–orbit coupling, which would split Sn 5p and Te 5p."], "values": {"filled_shells": {"Sc 3d": {"electrons_per_atom": 1.7, "centre_eV": null, "lower_mark_eV": null, "upper_mark_eV": -0.9}, "Sn 5s": {"electrons_per_atom": 1.6, "centre_eV": -7.02, "lower_mark_eV": -9.0, "upper_mark_eV": -3.5}, "Sn 5p": {"electrons_per_atom": 2.9, "centre_eV": -2.17, "lower_mark_eV": null, "upper_mark_eV": -0.8}, "C 2p": {"electrons_per_atom": 3.5, "centre_eV": -2.2, "lower_mark_eV": -3.4, "upper_mark_eV": -1.5}, "Te 5s": {"electrons_per_atom": 1.7, "centre_eV": -12.07, "lower_mark_eV": -13.3, "upper_mark_eV": -9.2}, "Te 5p": {"electrons_per_atom": 4.6, "centre_eV": -3.68, "lower_mark_eV": null, "upper_mark_eV": -1.1}}, "states_at_the_fermi_level_per_eV_per_atom": 0.42, "mean_states_per_eV_per_atom_in_ranges_from_the_fermi_level": {"−1.5 to 0 eV": 0.35, "−0.3 to 0 eV": 0.24, "0 to 0.3 eV": 0.42, "0 to 1.5 eV": 0.4}, "shares_at_the_fermi_level_percent": {"Sc 3d": 75, "Sn 5p": 10, "Te 5p": 8, "C 2p": 2, "Sn 5s": 1, "the rest": 4}, "states_at_the_fermi_level_per_eV_per_atom_of_its_element": {"Sc 3d": 0.64, "Sn 5s": 0.026, "Sn 5p": 0.35, "C 2p": 0.028, "Te 5s": 0.003, "Te 5p": 0.29}}, "structure": {"cell": {"a": 3.47, "c": 14.008}, "sites": [["Sc", "2g", 0, 0, 0.344], ["Sc", "2h", "1/3", "2/3", 0.1735], ["Sn", "1a", 0, 0, 0], ["C", "2i", "2/3", "1/3", 0.2604], ["Te", "1d", "1/3", "2/3", 0.5]], "relaxed_in": "r²SCAN", "starting_structure": "a calculated one from the Open Quantum Materials Database"}, "ground_state": {"method": "r²SCAN", "program": "our DFT code", "energy_above_hull_meV_per_atom": 35, "magnetic_order": "none"}, "notes_on_the_results": {"notes": ["Part of Sc 3d lies far down, among the s bands, which pull its lower mark down to −7.7 eV, and can pull its centre too, which comes out at −2.51 eV, so neither is given as a value.", "Part of Sn 5p lies far down, among the s bands, which pull its lower mark down to −5.6 eV, so that isn't given as a value.", "Part of Te 5p lies far down, among the s bands, which pull its lower mark down to −5.7 eV, so that isn't given as a value.", "Within 1.5 eV of the Fermi level the density of states, per eV and atom and averaged over about 0.1 eV, is highest (1.07) at −1.25 eV. It stays above half of that from −1.38 to −1.07 eV. Within 1.5 eV of the Fermi level it is lowest (0.14) at −0.45 eV."]}, "run_times": {"this_property": ["Our DFT code, r²SCAN single point with density of states (8 atoms, 432 k-points, 2,420-point k-mesh for the density of states): 43 s on 4 vCPUs (AMD EPYC)."]}}